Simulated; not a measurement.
{"formula": "Rb2AcUSe4", "space_group": "P2/m", "property": "magnetic ground state among collinear orders", "method": {"name": "r²SCAN+rVV10", "program": "dft", "known_error": "On compounds of Ce, Yb and the actinides in our tests, it told rightly whether a magnet has a net moment or is an antiferromagnet in 29 of 41, and gave moments to 30 of 43 that have no magnetic order."}, "notes": ["The moments are spins alone, and a site's is that within a sphere whose radius is about 0.4 of its atom's shortest bond.", "A partly filled 5f shell has several states in r²SCAN, and a calculation can end in one that is up to 0.1 eV per atom above the lowest, with another gap and another ranking of the magnetic orders.", "The moments on uranium are the spins alone, without the orbital moment, which opposes the spin and is usually as large or larger. The real moments on uranium, and their order, may be quite different, or they may vanish.", "r²SCAN puts the filled 5f levels of uranium too high and the empty ones too low, so the real gap may be much wider than r²SCAN's."], "caution": "Some of these results are doubtful; see the notes after them.", "structure": {"cell": {"a": 7.734, "b": 4.457, "c": 8.32, "beta": 108}, "sites": [["Rb", "1a", 0, 0, 0], ["Rb", "1e", 0.5, 0.5, 0], ["Ac", "1f", 0, 0.5, 0.5], ["U", "1g", 0.5, 0, 0.5], ["Se", "2m", 0.2476, 0, 0.7096], ["Se", "2n", 0.2759, 0.5, 0.2961]], "relaxed_in": "r²SCAN+rVV10", "starting_structure": "a calculated one from the Alexandria database"}, "values": {"magnetic_order": "ferromagnetic", "kind_of_order_is_decided_in_this_method": false, "net_moment_μB_per_formula_unit": 3.0, "magnetisation_T": 0.13, "site_moments_μB": {"U": 2.72}, "list_of_orders": [{"order": "parallel spins", "energy_meV_per_magnetic_atom": 0}, {"order": "spins opposed in none of the U–U pairs at 4.46 Å, none at 7.73 Å and all at 8.32 Å", "energy_meV_per_magnetic_atom": 0.1}, {"order": "spins opposed in none of the U–U pairs at 4.46 Å, all at 7.73 Å and all at 8.32 Å", "energy_meV_per_magnetic_atom": 0.6}, {"order": "spins opposed in none of the U–U pairs at 4.46 Å, all at 7.73 Å and none at 8.32 Å", "energy_meV_per_magnetic_atom": 0.6}, {"order": "spins opposed in all of the U–U pairs at 4.46 Å, all at 7.73 Å and none at 8.32 Å", "energy_meV_per_magnetic_atom": 12.0}]}, "ground_state": {"method": "r²SCAN+rVV10", "program": "dft", "energy_above_hull_meV_per_atom": null}, "notes_on_the_results": {"notes": ["By their coarse meshes of k-points, the list's energies can be several meV off.", "The magnetic order is undecided, since the lowest states are too close to rank with confidence. One of them has opposed spins and no net moment, and the values are for another.", "This is the lowest state found from ten collinear starts. The list's distances and energies, per U, are from rougher runs with fewer k-points, on the structure relaxed from parallel spins. With the full k-points, and relaxed only where that promised a gain, the best other state lies 0.1 meV per U higher. The gap depends on the order: in r²SCAN+rVV10 and on the same k-points, another state, with opposed spins and no net moment, has a gap that is 0.10 eV wider. The list leaves out further states.", "The f electrons can settle in several states here, and a plain start needn't reach the lowest. So after a first relaxation and search of the magnetic orders, the DFT code searched for it, on coarse settings and with no symmetry imposed. The r²SCAN+rVV10 structure and order were then found again, starting from that search's orbitals, which have less symmetry than the structure that is given, as the final ones may. A lower state may still exist, as in a larger cell. The starts and orders that this record tells of are the second search's. Each search of the orbitals was also tried with a negligible U, of 10⁻⁶ eV, which can change where it ends. The crystal isn't compared with competing phases, since their orbitals weren't searched in that way. The ground state wasn't run with spin–orbit coupling."]}}